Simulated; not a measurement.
{"formula": "Ac2HgF8", "space_group": "C2/m", "property": "effective masses", "method": {"name": "r²SCAN without spin–orbit coupling or phonons, as the bare bands' conductivity masses, averaged over each edge's carriers at 300 K", "program": "The DFT code and BoltzTraP2 26.3.1"}, "notes": ["A carrier's mass is the harmonic mean over directions.", "The distance to the next band is the least at one k-point, among the states within 0.1 eV of the edge.", "Spin–orbit coupling on its heavy atoms can change the masses markedly.", "Values are capped at 50 mₑ. A heavier mass is only rough, and the interpolation's noise can make it far too light.", "Coordinates of k are in the reciprocal axes of the conventional cell.", "The remaining notes are on the crystal's structure and ground state.", "The gap of a halide in r²SCAN is typically 25 to 35% too narrow, by our tests.", "With spin–orbit coupling a gap in r²SCAN is usually too narrow, so it needn't be nearer the real one than the gap without."], "caution": "Some of these results are doubtful; see the notes after them.", "values": {"electron_mass_mₑ": 0.87, "electron_masses_by_direction_mₑ": {"along b": 0.76, "at 23° from c": 0.83, "at 23° from [101]": 1.1}, "electron_density_of_states_mass_mₑ": 0.85, "effective_density_of_conduction_states_at_300_K_per_cm3": 2e+19, "conduction_bottom_at": "Γ", "distance_to_the_next_conduction_band_eV": 4.61, "hole_mass_mₑ": 13, "hole_masses_by_direction_mₑ": {"along b": 5.5, "along c": 24, "normal to the bc plane": "over 50"}, "hole_density_of_states_mass_mₑ": 16, "effective_density_of_valence_states_at_300_K_per_cm3": 1.6e+21, "valence_top_at": "zone-boundary point k = (0.5, 0.5, −0.5)", "distance_to_the_next_valence_band_eV": 0.35}, "structure": {"cell": {"a": 14.52, "b": 4.233, "c": 5.654, "beta": 112.35}, "sites": [["Hg", "2a", 0, 0, 0], ["Ac", "4i", 0.3353, 0, 0.3367], ["F", "4i", 0.0974, 0, 0.7885], ["F", "4i", 0.1645, 0, 0.3848], ["F", "4i", 0.2848, 0, 0.8676], ["F", "4i", 0.4872, 0, 0.7365]], "relaxed_in": "r²SCAN", "starting_structure": "a calculated one from the Alexandria database"}, "ground_state": {"method": "r²SCAN", "program": "dft", "energy_above_hull_meV_per_atom": 37, "magnetic_order": "none"}, "notes_on_the_results": {"notes": ["Holes, whose edge lies at the zone-boundary point k = (0.5, 0.5, −0.5): 5.51 mₑ along b, 24.0 along c and 240 normal to the bc plane, with a harmonic mean of 13.2. Their density-of-states mass, with all bands and valleys, is 15.8 mₑ. At the edge's own wavevector, the next band lies 0.59 eV lower. Among the states within 0.1 eV of the edge, that vertical distance falls to about 0.35 eV."], "on_the_method": {"known_error": "We have no test on bands as narrow as its holes', whose masses depend strongly on the functional, and whose real carriers often hop as small polarons, while in our tests the electrons' masses of 12 semiconductors were 8% off HSE06's."}}, "run_times": {"this_property": ["r²SCAN single point with band energies, 2 runs (11 atoms, 64 k-points): 12 s (bands at 1 k-point) and 24 s (bands at 94 k-points) on 4 vCPUs (Intel Xeon).", "r²SCAN single point with band energies, 4 runs (11 atoms, 64 k-points): from 8 s (bands at 320 k-points) to 26 s (bands at 297 k-points) on 16 vCPUs, summing to 64 s.", "BoltzTraP2, band interpolation and Boltzmann transport (11 atoms, 3 bands, 494 irreducible k-points): 6 s on 4 vCPUs (Intel Xeon).", "Together these used 20 vCPU-minutes."]}}